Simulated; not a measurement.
{"formula": "NaTlF4", "space_group": "P3_121", "property": "lattice thermal conductivity", "of": {"temperature_K": 300}, "method": {"name": "the phonons' Boltzmann equation with three-phonon, four-phonon and isotope scattering, and wave-like tunnelling between branches, on forces from r²SCAN", "program": "The DFT code, phono3py 4.13 and FourPhonon 1.3, with our own scripts for the force constants", "known_error": "In our tests near 300 K, some in PBEsol, crystals that were too anharmonic for this method or had imaginary modes came out at 0.3 to 4 times the measured value."}, "notes": ["The crystal is taken as perfectly ordered, and any mixing of its elements on one kind of site, as in a solid solution, would usually lower the conductivity, and greatly if their masses differ widely.", "An element's sites are numbered in the order in which the structure lists them.", "Wavevectors q are in the reciprocal axes of the conventional cell.", "The vibrations are calculated without spin–orbit coupling, which can shift them with such heavy atoms.", "The remaining notes are on the crystal's structure and ground state.", "The gap of a halide in r²SCAN is typically 25 to 35% too narrow, by our tests."], "caution": "Some of these results are doubtful; see the notes after them.", "structure": {"cell": {"a": 7.622, "c": 9.476}, "sites": [["Na", "6c", 0.1703, 0.5023, 0.3227], ["Tl", "3a", 0.1733, 0, "1/3"], ["Tl", "3a", 0.66, 0, "1/3"], ["F", "6c", 0.0051, 0.155, 0.4148], ["F", "6c", 0.0208, 0.6902, 0.4207], ["F", "6c", 0.1466, 0.4822, 0.5732], ["F", "6c", 0.1845, 0.4881, 0.072]], "relaxed_in": "r²SCAN", "starting_structure": "a calculated one from the Materials Cloud three-dimensional crystals database, as copied in the data set Massive Atomic Diversity"}, "values": {"conductivity_W_per_m_K": null}, "ground_state": {"method": "r²SCAN", "program": "dft", "energy_above_hull_meV_per_atom": 0, "magnetic_order": "none"}, "notes_on_the_results": {"notes": ["The conductivity isn't settled, since at 300 K the calculated widths of its phonons are on average 12.5% of their frequencies, and we trust this perturbation theory only up to 8%. The fitted force constants give no imaginary phonon.", "The solution itself came to 1.20 W/(m K), as a mean over directions. That and the figures below may be far off, and count as no values. In our tests, crystals that were too anharmonic mostly came out at 0.4 to 0.9 times their measured conductivities, but CuI at 4 times. The force constants were fitted to the forces in 48 randomly displaced supercells, with Born charges found by perturbation theory with r²SCAN.", "By direction, the solution came to 1.12 W/(m K) in the plane of a and b, and 1.37 along c.", "The heat capacity is 2.79 MJ/(m³ K). In displacements as large as classical thermal motion's, the cubic forces are 22% of the harmonic ones. The strongest bonds set that figure, which says little of a loosely held atom. Over all the modes, most of which carry little heat, the phonons' widths are on average 12.5% of their frequencies. Four-phonon collisions make 12% of the scattering of those that carry the heat.", "Half of the heat is carried by phonons below 31 cm⁻¹, and nine tenths below 106, in a spectrum that reaches 466. Half is carried by free paths of over 11 nm, in modes that hold 0.28% of the heat capacity. Half is carried by phonons that are faster than 2.2 km/s, and half by those that live longer than 3.9 ps. These medians follow whichever modes still carry the heat, so more scattering can raise them.", "By frequency, in steps of 25 cm⁻¹ from zero, the shares of the heat are 39, 43, 5, 2, 1, 2, 1, 1 and 1%, with 4% above 225. By branch, counted from the lowest at each wavevector, the first 6 carry 28, 36, 18, 2, 1 and 1%, and the other 102 together 14%.", "These are the 8 modes with the largest shares of the heat on this mesh of 125 wavevectors, each with its number of equivalent wavevectors, its frequency, speed and lifetime, and their joint share: branch 2 at q = (1/5, 0, 0), ×6, 24 cm⁻¹, 2.3 km/s, 10 ps, 10.5%; branch 3 at q = (1/5, 0, 0), ×6, 40 cm⁻¹, 3.7 km/s, 3.1 ps, 8.1%; branch 1 at q = (0, 0, 1/5), ×2, 17 cm⁻¹, 2.4 km/s, 30 ps, 7.5%; branch 2 at q = (1/5, 0, 1/5), ×6, 30 cm⁻¹, 2.3 km/s, 8.3 ps, 7.0%; branch 2 at q = (0, 0, 1/5), ×2, 17 cm⁻¹, 2.3 km/s, 28 ps, 6.8%; branch 1 at q = (1/5, 0, 0), ×6, 21 cm⁻¹, 2.1 km/s, 7.1 ps, 6.2%; branch 1 at q = (1/5, 0, 1/5), ×6, 24 cm⁻¹, 2.2 km/s, 4.9 ps, 3.9%; branch 3 at q = (1/5, 0, 1/5), ×6, 46 cm⁻¹, 3.2 km/s, 2.5 ps, 3.8%. The modes nearest Γ also stand for the longer waves that the mesh misses, so their shares, and those of the lowest frequencies, depend on the mesh.", "It would be 5% higher without four-phonon scattering, the same with one isotope of each element, and the same by relaxation times. Tunnelling between modes gives 65% of it, or 0.78 W/(m K), which is left out of the shares of the heat above. Our own correction for the longest sound waves, which phono3py's mesh samples poorly, gives 8% of the conductivity. In grains of 100 nm, whose walls scatter every phonon, it is 1.14 W/(m K), or 95% as much. That includes 0.78 W/(m K) of tunnelling, which was calculated again with the walls' scattering added to the modes' widths. Of the heat in those grains, tunnelling aside, half is carried below 34 cm⁻¹ and nine tenths below 135, and the lowest three branches carry 78%. With tunnelling, the conductivity within such a grain is 1.08 W/(m K) along a, 1.08 along b and 1.25 along c. Tunnelling isn't calculated again for the mean values without four-phonon scattering and with one isotope of each element, but is held at 0.78 W/(m K).", "By the fitted force constants, the lowest optical mode at Γ is 59 cm⁻¹, with 64% of its kinetic energy on Tl (42% on Tl1 and 21% on Tl2) and 33% on F (15% on F1); and the lowest mode of the waves that double the cell, at A, is 40 cm⁻¹, moving the atoms mostly perpendicular to c, with 73% of its kinetic energy on Tl (37% on Tl1 and 36% on Tl2) and 21% on F. A mode can be low because its atoms are heavy, so these shares needn't show which atom is held most loosely.", "At 300 K its phonons are strongly damped. Heat then also shifts their frequencies, which is left out, and can change the value by a third or more.", "A separate calculation of its harmonic spectrum, by frozen waves, found no imaginary mode at its own wavevectors."]}, "run_times": {"this_property": ["Drawing of randomly displaced supercells: 3 s on 4 vCPUs (AMD EPYC).", "r²SCAN single point, 48 runs: from 6 s (144 atoms, 1 k-point) to 50 s (180 atoms, 6 k-points) on 16 vCPUs (AMD EPYC), summing to 14 min.", "r²SCAN single point, 4 runs (108 atoms, 1 k-point): 19 to 20 s each on 4 vCPUs (AMD EPYC), summing to 79 s.", "r²SCAN DFPT permittivity and Born charges with their ground state (36 atoms, 18 k-points, further k-points of its own for the field's response): 37 s on 16 vCPUs (AMD EPYC).", "phono3py and FourPhonon, phonon Boltzmann transport with three-phonon scattering and randomly sampled four-phonon processes, after a fit of force constants to given forces (36 atoms, 125 three-phonon q-points): 9.4 min on 16 vCPUs (AMD EPYC).", "Together these used 6.6 vCPU-hours."]}}